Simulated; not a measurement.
{"formula": "Ba5ZrN4F2", "space_group": "Amm2", "property": "surface energy and band edges", "of": {"face": "(0 1 1)", "terminations": ["half a plane of F, with Ba2N at 0.63 Å beneath it as cut", "half a plane of F, with 2 Ba at 1.33 Å beneath it as cut"]}, "method": {"name": "r²SCAN on a slab", "program": "dft"}, "notes": ["The cut leaves half of one plane on each side, and a face that ends in a whole plane can have very different values.", "The slab's two sides differ, so its energy and stress are their means, and any pair of numbers is in the order of the terminations.", "The slab is bare and stoichiometric. A learned potential (PET-OMat) chose its cut.", "The remaining notes are on the crystal's structure and ground state.", "The gap in r²SCAN is typically 20 to 30% too narrow, by our tests."], "caution": "Some of these results are doubtful; see the notes after them.", "values": {"mean_surface_energy_J_per_m2": null, "ionisation_energy_eV": null, "electron_affinity_eV": null}, "structure": {"cell": {"a": 7.802, "b": 10.595, "c": 6.431}, "sites": [["Ba", "2a", 0, 0, 0], ["Ba", "8f", 0.2785, 0.1802, 0.4903], ["Zr", "2b", 0.5, 0, 0.0132], ["N", "4c", 0.2805, 0, 0.2041], ["N", "4e", 0.5, 0.1608, 0.8215], ["F", "4d", 0, 0.2116, 0.7641]], "relaxed_in": "r²SCAN", "starting_structure": "a calculated one from the Alexandria database", "slab": {"atoms": 72, "thickness_A": 16.5, "surface_cell": {"a": 7.8, "b": 12.39, "gamma": 90.0}}}, "ground_state": {"method": "r²SCAN", "program": "dft", "energy_above_hull_meV_per_atom": 35, "magnetic_order": "none"}, "notes_on_the_results": {"notes": ["Those differ slightly, which adds to the error of any difference between the runs, and can by itself fail a check.", "As cut, the slab has an electric field inside, from a polar cut or from charge that passes between its sides, and it wasn't relaxed. Another termination of this face needn't have one. Such a field tilts a slab's levels, and makes its energy depend on its thickness. So its figures are unreliable, and none is given as a value.", "The cut breaks 8.3 Ba–N (2.65 to 2.75 Å) and 5.2 Ba–F (2.71 to 2.86 Å) bonds per nm², besides 1.0 Ba–F (3.50 Å) contacts, for the two new faces together."], "on_the_method": {"known_error": "None applies, since it gives no value."}}, "run_times": {"this_property": ["The learned potential PET-OMat, first guess at the structure, which DFT may not use (12 atoms): 12 s on 4 vCPUs (AMD EPYC).", "The learned potential PET-OMat, screening and relaxations of candidate slabs, 4 runs (at most 128 atoms): from 78 s (1 face) to 7.6 min (12 faces) on 16 vCPUs (AMD EPYC), summing to 13 min.", "r²SCAN single point, 16 runs: from 12 s (24 atoms, 25 k-points, cell with vacuum) to 7.9 min (60 atoms, 54 k-points, cell with vacuum) on 16 vCPUs, summing to 22 min.", "r²SCAN single point, 9 runs: from 18 s (12 atoms, 60 k-points) to 64 s (24 atoms, 20 k-points, cell with vacuum) on 4 vCPUs (Intel Xeon), summing to 5.4 min.", "r²SCAN relaxation in a fixed cell, 6 runs (cell with vacuum): from 13 s (24 atoms, 9 k-points, 6 steps) to 72 s (36 atoms, 16 k-points, 8 steps) on 16 vCPUs, summing to 4.3 min.", "r²SCAN single point with band energies, 3 runs (cell with vacuum): from 28 s (36 atoms, 20 k-points, bands at 16 k-points) to 3.7 min (72 atoms, 15 k-points, bands at 17 k-points) on 16 vCPUs, summing to 5.2 min.", "r²SCAN single point with band energies, 2 runs (12 atoms, bands at 1 k-point): 16 s (36 k-points) and 24 s (84 k-points) on 4 vCPUs (Intel Xeon).", "HSE06 single point with band energies (12 atoms, 84 k-points, bands at 1 k-point): 44 s on 16 vCPUs (Intel Xeon).", "HSE06 single point, 3 runs (cell with vacuum): from 40 s (24 atoms, 9 k-points) to 2.1 min (48 atoms, 6 k-points) on 16 vCPUs (Intel Xeon), summing to 4.0 min.", "r²SCAN single point (36 atoms, 63 k-points, cell with vacuum): 85 s on 16 vCPUs (AMD EPYC).", "Together these used 14 vCPU-hours.", "These runs were for 6 cuts of its faces together."]}}